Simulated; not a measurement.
{"formula": "MgRh6Ge4", "space_group": "P-6m2", "property": "orbital make-up of the electronic states", "method": {"name": "r²SCAN, with Löwdin's projections of the states", "program": "our DFT code", "known_error": "In our tests on 61 crystals, our DFT code and VASP agreed within 0.05 eV on a centre and 1 point on a share nine times in ten, but another choice of orbitals often changes a share by 10 to 60% of itself, and typically moves a centre by 0.1 eV, or by 0.3 for an early metal's d and 0.7 for a metal's p."}, "notes": ["Our DFT code projects the states on free atoms' orbitals, made orthogonal by Löwdin's method, and our own script averages over energy, so counts and shares are approximate.", "A shell's centre is the mean energy of the middle 80% of its filled states, over all its element's atoms, and its marks are the means around their 10% and 90% points. Its count includes its share of the bonds, so a formally empty shell has one too.", "Energies are from the Fermi level, and states are counted down to −12 eV, or −17 for Ge 4s and Ge 4p. A shell may have gaps between its marks, so its centre is a mean and needn't be a level. Weight in a distant band can pull a mark far out, and the centre too.", "Densities of states are of both spins, and are converged to about 5%, except beside narrow peaks and in dips. Those at the Fermi level are averaged over about 0.1 eV, so beside a steep edge they take in its tail.", "The rest of the states lies in shells that aren't named, such as most elements' outer s, or in no orbital, as between the atoms. Most metals' empty p shells aren't projected on, so their neighbours' counts and shares take in part of that weight."], "structure": {"cell": {"a": 7.201, "c": 3.686}, "sites": [["Mg", "1a", 0, 0, 0], ["Rh", "3j", 0.5339, 0.4661, 0], ["Rh", "3k", 0.1936, 0.8064, 0.5], ["Ge", "1c", "1/3", "2/3", 0], ["Ge", "3k", 0.8046, 0.1954, 0.5]], "relaxed_in": "r²SCAN", "starting_structure": "a calculated one, made by putting other elements into a structure from the Materials Project or the Crystallography Open Database and relaxing it with the learned potential PET-OMat"}, "values": {"filled_shells": {"Rh 4d": {"electrons_per_atom": 8.4, "centre_eV": -2.54, "lower_mark_eV": -5.0, "upper_mark_eV": -0.8}, "Ge 4s": {"electrons_per_atom": 1.4, "centre_eV": -9.4, "lower_mark_eV": -10.9, "upper_mark_eV": -4.5}, "Ge 4p": {"electrons_per_atom": 2.7, "centre_eV": -4.05, "lower_mark_eV": -6.3, "upper_mark_eV": -1.3}}, "states_at_the_fermi_level_per_eV_per_atom": 0.38, "mean_states_per_eV_per_atom_in_ranges_from_the_fermi_level": {"−1.5 to 0 eV": 1.07, "−0.3 to 0 eV": 0.59, "0 to 0.3 eV": 0.33, "0 to 1.5 eV": 0.33}, "shares_at_the_fermi_level_percent": {"Rh 4d": 77, "Ge 4p": 13, "Ge 4s": 5, "the rest": 6}, "states_at_the_fermi_level_per_eV_per_atom_of_its_element": {"Rh 4d": 0.54, "Ge 4s": 0.049, "Ge 4p": 0.14}}, "ground_state": {"method": "r²SCAN", "program": "our DFT code", "energy_above_hull_meV_per_atom": 2, "magnetic_order": "none"}, "notes_on_the_results": {"notes": ["Within 1.5 eV of the Fermi level the density of states, per eV and atom and averaged over about 0.1 eV, is highest (1.82) at −1.30 eV. It stays above half of that from −2.08 to −0.83 eV, which reaches beyond those 1.5 eV. Within 1.5 eV of the Fermi level it is lowest (0.28) at +0.55 eV."]}, "run_times": {"this_property": ["Our DFT code, r²SCAN single point with density of states (11 atoms, 360 k-points, 2,178-point k-mesh for the density of states): 31 s on 16 vCPUs (AMD EPYC)."]}}